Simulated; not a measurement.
{"formula": "CrB2", "space_group": "P6/mmm", "property": "relaxed structure and ground state", "method": {"name": "BLYP", "program": "dft", "in_general": "The crystal is relaxed with density functional theory in a plane-wave PAW code, using BLYP, a GGA functional, with spin. DFT starts from a learned potential's guess (PET-MAD or PET-OMat) where that lies near the starting structure, and from the starting structure too where the guess goes far. A few collinear magnetic orders are tried wherever a moment survives, and the relaxation keeps the starting symmetry unless such an order lowers it. All this is at 0 K, for perfectly ordered crystals, without zero-point energy, spin–orbit coupling, a Hubbard U or long-range dispersion forces."}, "caution": "Some of these results are doubtful; see the notes after them.", "structure": {"cell": {"a": 2.971, "c": 3.135}, "sites": [["Cr", "1a", 0, 0, 0], ["B", "2d", "1/3", "2/3", 0.5]], "relaxed_in": "BLYP", "starting_structure": "a measured one from the Crystallography Open Database", "before_relaxation": {"space_group": "P6/mmm", "cell": {"a": 2.97, "c": 3.07}, "sites": [["Cr", "1a", 0, 0, 0], ["B", "2d", "1/3", "2/3", 0.5]]}}, "values": {"volume_Å3_per_atom": 7.99, "density_g_per_cm3": 5.1, "formation_energy_eV_per_atom": -0.256, "band_gap_eV": 0.0, "magnetic_order": "antiferromagnetic", "net_spin_moment_μB_per_formula_unit": 0.0, "largest_atomic_spin_moment_μB": 1.37}, "measured": ["Measured at an unlisted temperature: a = 2.970 Å and c = 3.070 Å (Post et al., Acta Metallurgica, 1954; COD 1510641). The relaxed volume is 2.2% larger."], "notes_on_the_results": {"notes": ["Relaxed CrB₂: space group P6/mmm, 3 atoms in the primitive cell, 7.99 Å³ per atom, 5.10 g/cm³", "Neighbours: Cr has 12 B at 2.32 Å and 6 Cr at 2.97 Å. B has 3 B at 1.72 Å and 6 Cr at 2.32 Å.", "Formation energy: −0.256 eV per atom, from antiferromagnetic bcc Cr (space group Im-3m) and α-rhombohedral B (space group R-3m).", "Magnetism: antiferromagnetic, with no net moment. Spins are opposed in 2/3 of the Cr–Cr pairs at 2.97 Å and in none at 3.13 Å. The spins form alternating (100) layers, 2.6 Å apart. The moments within atomic spheres, whose radii are about 0.4 of each atom's shortest bond and so grow with it, are Cr ±1.37 μB.", "This is the lowest state found from 13 collinear starts. On the structure relaxed from parallel spins, rougher runs with fewer k-points give the states these energies in meV per Cr, by the share of Cr–Cr pairs that are opposed: 2/3 at 2.98 Å, none at 3.11 Å and 1/3 at 5.16 Å, −47; this order (2/3 at 2.98 Å, none at 3.11 Å and 2/3 at 5.16 Å), −47; parallel, 0; 2/3 at 2.98 Å, all at 3.11 Å and 2/3 at 5.16 Å, +6.1. With each relaxed and with the full k-points, this state lies 53 meV per Cr below parallel spins. The order that is lowest in the list has no final run to set against this one, so the pattern of the opposed spins is in doubt. The list leaves out further states, from +12.5 up.", "By our own fit to the orders' energies, the couplings compete. So a non-collinear order, which this search leaves out, is likely to be lower.", "This order strains the crystal by up to 0.4%, which is averaged out in the structure above.", "Band gap (BLYP): none, so it is a metal. The density of states at the Fermi level, averaged over about 0.1 eV, is 0.53 per eV per atom."], "on_the_method": {"caveats": ["The order that is lowest in the list has no final run to set against this one, so the pattern of the opposed spins is in doubt."]}}, "run_times": {"this_calculation": ["BLYP single point, 20 runs: from 1 s (3 atoms, 1,584 k-points, light settings) to 25 s (6 atoms, 1,792 k-points, spin-polarised) on 4 vCPUs, summing to 1.8 min.", "BLYP relaxation, 4 runs (spin-polarised): from 7 s (3 atoms, 1,764 k-points, 3 steps) to 26 s (6 atoms, 792 k-points, 5 steps) on 4 vCPUs (Intel Xeon), summing to 69 s.", "BLYP relaxation, 2 runs (spin-polarised, 4 steps): 10 s (3 atoms, 10,164 k-points) and 15 s (6 atoms, 1,792 k-points) on 16 vCPUs (Intel Xeon).", "BLYP single point with band energies (6 atoms, 1,792 k-points, bands at 670 k-points, spin-polarised): 5 s on 16 vCPUs (AMD EPYC).", "Together these used 20 vCPU-minutes."]}}